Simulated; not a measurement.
{"material": "amorphous SiO₂/largely crystalline HfO₂ with an oxide layer of 75% Ca and 25% La", "family": "dipole layers between amorphous silica and largely crystalline hafnia", "design": {"dopant": "La", "codopant": "Ca", "share": 75}, "added_cations_1e14_per_cm2": {"Ca": 5.44, "La": 1.81}, "method": "Learned potentials made this structure. NEP89 quenched the two films, and PET-MAD relaxed them, and then, with every mass set to 25 u, melted the middle of the stack at 5000 K, held it at 3200 K for 4.5 ps, cooled it to 1400 K in 9 ps and then to 100 K, and relaxed it. r²SCAN at 500 eV (PAW, Γ point, dipole correction) then relaxed it for up to 12 steps, towards 0.12 eV/Å. Atoms tagged 0 stayed where the potentials put them, and those tagged 2 moved as one body. The undoped stacks' and crystalline oxides' values were calculated beforehand in the DFT code, with the same PAW files. A threshold shift is the vacuum step of a blank, which is the same stack with a layer of HfO₂, less this stack's.", "check_against_measurements": "This method missed its check: for six elements, differences between mean shifts were 0.32 V off, where 0.25 was allowed and predicting no change gives 0.44. That supports a large change's direction, and not its size. The other quantities are unchecked. No measured shift was compared for Ca.", "limits": "There is no silicon channel, gate metal or fixed charge, and the layer was put at the interface by hand. The potentials have no explicit long-range electrostatics. PET-MAD's energies favour large dipoles more than r²SCAN's do, so it probably exaggerates differences between layers. The slab's free faces can set its gap. The melt's height is fixed by an assumed volume for each oxide, which the added thickness mostly repeats.", "note": "This is one small glass. Its step scatters from glass to glass by 0.6 to 1.2 V, depending on the layer, so only the mean of many is a prediction. A state's shares are as the DFT code divides it among the atoms, and another division would give other shares.", "zero_of_the_shifts": "The blank only adds HfO₂ to HfO₂, which should shift nothing, yet its vacuum step lies 0.26 ± 0.05 V from that of the stack with no layer, for an unknown cause. So the zero of these shifts is unsure by about that much, and those from the blank were mostly more negative than the measured ones.", "threshold_shift_of_all_cells_V": {"mean": -0.811, "standard_error": 0.077, "cells": 128, "mean_from_the_stack_with_no_layer": -0.547}, "r2SCAN": {"vacuum_step_hafnia_less_silica_eV": -0.724, "slab_gap_eV": 3.97, "highest_filled_state_shares": {"Si": 0.01, "O": 0.93, "Hf": 0.02, "Ca": 0.05, "La": 0.0}, "lowest_empty_state_shares": {"Si": 0.0, "O": 0.46, "Hf": 0.54, "Ca": 0.0, "La": 0.0}, "threshold_shift_V": -0.817, "largest_force_left_eV_per_angstrom": 0.092, "dopants": {"Ca": {"effective_coordination_number": 4.9, "oxygen_bond_angstrom": 2.36, "share_of_its_oxygens_on_Si": 0.68, "share_of_its_oxygens_on_Hf": 0.44}, "La": {"effective_coordination_number": 5.53, "oxygen_bond_angstrom": 2.437, "share_of_its_oxygens_on_Si": 0.4, "share_of_its_oxygens_on_Hf": 0.6}}, "Si_O_Si_bridges": 42, "oxygens_on_one_Si": 13, "O_O_bonds": 0}, "structure_from_the_learned_potentials": {"cell_angstrom": [10.5, 10.5, 29.0], "elements": "Si O Si O O O O Si Si Si O Si Si O O O O O Si O O O Si Si O O Si O O Si Si O Si O O O O O Si O O Si O O O O O Si Si O O O O Si Si O O O O O O Si Si O O O O Si O Si O O O Hf Hf O Hf Hf O Hf Hf O O O O O O O O O Hf Hf Hf O O O O O O O Hf Hf Hf Hf O O O O Hf O O O Hf O O Hf O O O O O Hf O O O O O Hf O O O O Hf O Hf Hf Hf Hf O O O O O Hf Ca O O Ca O O Ca O Ca O La O La O Ca O Ca", "tags": "11111001000011011001110101010110000100111000010100101100000111001011101122211121121121111122211112121112121211111212221211212212111211111211122111111111111111111", "positions_angstrom": [[7.299, 6.659, 10.054], [8.591, 7.413, 10.747], [3.868, 0.828, 10.648], [5.732, 8.406, 17.452], [6.994, 0.518, 9.37], [4.228, 0.771, 6.059], [3.615, 0.023, 8.413], [3.186, 5.908, 9.704], [8.544, 1.323, 6.175], [1.654, 8.799, 6.679], [7.317, 7.693, 6.156], [6.32, 3.353, 6.211], [0.407, 5.305, 9.704], [7.332, 2.932, 10.066], [10.498, 6.438, 8.6], [7.18, 5.22, 10.844], [10.211, 6.375, 12.698], [3.289, 8.769, 6.51], [4.272, 9.977, 7.028], [7.94, 7.595, 13.422], [0.349, 0.758, 12.583], [1.575, 4.318, 17.961], [1.027, 1.058, 5.89], [6.363, 2.0, 9.165], [3.034, 5.487, 8.076], [4.902, 1.865, 9.878], [7.544, 6.204, 6.798], [3.627, 7.478, 9.723], [8.376, 9.32, 8.039], [7.778, 2.187, 13.52], [8.346, 3.88, 10.961], [3.107, 3.1, 7.185], [0.102, 6.146, 7.02], [7.594, 2.522, 5.626], [7.888, 10.376, 5.759], [8.209, 0.959, 12.514], [9.104, 5.886, 6.492], [1.35, 9.315, 8.221], [5.577, 9.714, 16.5], [9.53, 0.197, 10.207], [1.666, 5.946, 10.521], [2.081, 4.222, 7.72], [1.308, 1.248, 7.496], [0.946, 4.78, 6.713], [2.177, 1.953, 5.112], [3.99, 4.866, 10.581], [8.712, 1.345, 7.819], [0.218, 9.877, 13.584], [7.343, 9.203, 6.759], [6.665, 4.953, 6.218], [3.691, 1.612, 12.043], [1.139, 9.95, 5.632], [9.694, 10.008, 14.796], [4.588, 8.14, 10.876], [8.544, 0.18, 8.943], [5.803, 9.532, 7.151], [6.145, 2.661, 7.689], [0.892, 7.412, 6.37], [7.179, 6.339, 8.377], [9.564, 4.838, 10.407], [1.168, 3.938, 9.076], [9.55, 1.071, 11.606], [2.012, 0.276, 8.607], [4.918, 3.121, 5.374], [2.231, 0.894, 10.1], [10.025, 1.533, 5.53], [9.714, 2.63, 11.2], [9.148, 7.536, 12.33], [4.186, 7.598, 12.328], [3.613, 2.255, 5.885], [6.083, 7.681, 10.425], [6.238, 1.992, 13.914], [1.962, 9.665, 22.039], [8.968, 7.993, 23.17], [0.229, 5.557, 21.561], [0.144, 1.604, 16.956], [8.962, 2.679, 20.921], [9.089, 2.874, 16.811], [8.977, 4.567, 22.067], [3.385, 5.023, 18.245], [5.487, 7.56, 19.292], [7.218, 6.748, 23.297], [8.757, 2.517, 14.747], [7.242, 1.172, 20.794], [5.466, 1.601, 22.744], [2.034, 1.531, 19.002], [6.844, 0.182, 16.864], [6.99, 3.557, 16.686], [2.166, 6.864, 17.703], [3.79, 9.027, 19.529], [3.709, 0.266, 22.576], [7.21, 0.265, 22.588], [5.465, 8.002, 23.163], [1.727, 9.559, 17.818], [3.715, 3.783, 20.114], [4.15, 10.414, 16.825], [9.048, 9.743, 18.17], [3.72, 9.188, 23.88], [1.448, 4.114, 13.529], [8.968, 1.597, 22.76], [0.235, 0.424, 18.591], [1.906, 8.287, 15.984], [3.655, 0.376, 18.743], [3.729, 5.56, 21.56], [3.628, 6.464, 19.742], [1.967, 1.601, 22.742], [10.292, 4.322, 16.015], [1.957, 7.094, 21.363], [7.295, 5.44, 17.587], [3.722, 1.24, 20.813], [1.668, 9.473, 14.233], [7.113, 9.001, 19.694], [1.932, 2.6, 20.876], [5.479, 4.574, 22.057], [8.832, 1.79, 18.839], [0.208, 0.263, 22.587], [5.459, 7.094, 21.357], [3.718, 6.746, 23.3], [9.046, 4.459, 18.138], [0.214, 9.183, 23.888], [7.27, 6.38, 19.63], [7.344, 0.354, 18.819], [7.208, 9.186, 23.888], [3.938, 4.172, 16.588], [1.978, 4.571, 22.058], [0.219, 6.742, 23.306], [7.192, 3.656, 20.464], [7.233, 5.558, 21.559], [0.222, 3.641, 20.534], [3.767, 2.109, 15.002], [0.266, 6.379, 19.573], [5.467, 9.666, 22.028], [5.269, 3.31, 15.346], [8.896, 7.017, 17.746], [0.158, 5.71, 17.52], [8.97, 8.01, 19.484], [5.494, 2.571, 20.881], [1.964, 7.997, 23.168], [3.177, 7.209, 15.028], [0.261, 8.995, 19.846], [0.168, 1.132, 20.705], [8.971, 7.09, 21.362], [8.962, 9.661, 22.042], [1.941, 7.954, 19.436], [2.013, 6.302, 12.991], [10.095, 8.896, 12.425], [4.409, 9.806, 10.892], [9.777, 4.584, 13.884], [5.202, 4.642, 13.921], [5.364, 5.836, 18.119], [5.361, 3.737, 11.832], [7.194, 6.325, 15.854], [1.657, 2.743, 11.866], [5.451, 1.354, 19.006], [5.496, 6.948, 14.252], [7.879, 3.602, 12.57], [8.466, 8.424, 15.761], [0.264, 7.221, 15.925], [4.316, 0.374, 13.864], [5.712, 9.294, 14.951], [1.894, 3.157, 15.752]]}, "structure_after_r2SCAN": {"cell_angstrom": [10.5, 10.5, 29.0], "elements": "Si O Si O O O O Si Si Si O Si Si O O O O O Si O O O Si Si O O Si O O Si Si O Si O O O O O Si O O Si O O O O O Si Si O O O O Si Si O O O O O O Si Si O O O O Si O Si O O O Hf Hf O Hf Hf O Hf Hf O O O O O O O O O Hf Hf Hf O O O O O O O Hf Hf Hf Hf O O O O Hf O O O Hf O O Hf O O O O O Hf O O O O O Hf O O O O Hf O Hf Hf Hf Hf O O O O O Hf Ca O O Ca O O Ca O Ca O La O La O Ca O Ca", "tags": "11111001000011011001110101010110000100111000010100101100000111001011101122211121121121111122211112121112121211111212221211212212111211111211122111111111111111111", "positions_angstrom": [[7.286, 6.747, 10.018], [8.583, 7.544, 10.635], [3.833, 0.873, 10.631], [5.637, 8.521, 17.14], [7.009, 0.554, 9.399], [4.228, 0.771, 6.059], [3.615, 0.023, 8.413], [3.193, 5.958, 9.669], [8.544, 1.323, 6.175], [1.654, 8.799, 6.679], [7.317, 7.693, 6.156], [6.32, 3.353, 6.211], [0.412, 5.335, 9.713], [7.266, 3.044, 9.994], [10.498, 6.438, 8.6], [7.188, 5.326, 10.822], [10.209, 6.534, 12.578], [3.289, 8.769, 6.51], [4.272, 9.977, 7.028], [7.932, 7.796, 13.257], [0.322, 0.921, 12.494], [1.387, 4.536, 17.711], [1.027, 1.058, 5.89], [6.349, 2.02, 9.163], [3.034, 5.487, 8.076], [4.885, 1.884, 9.862], [7.544, 6.204, 6.798], [3.617, 7.532, 9.601], [8.376, 9.32, 8.039], [7.658, 2.257, 13.404], [8.297, 3.959, 10.892], [3.107, 3.1, 7.185], [0.102, 6.146, 7.02], [7.594, 2.522, 5.626], [7.888, 10.376, 5.759], [8.15, 1.017, 12.437], [9.104, 5.886, 6.492], [1.35, 9.315, 8.221], [5.413, 9.826, 16.212], [9.548, 0.222, 10.179], [1.682, 5.993, 10.489], [2.081, 4.222, 7.72], [1.308, 1.248, 7.496], [0.946, 4.78, 6.713], [2.177, 1.953, 5.112], [4.0, 4.927, 10.544], [8.712, 1.345, 7.819], [0.274, 10.015, 13.43], [7.343, 9.203, 6.759], [6.665, 4.953, 6.218], [3.613, 1.691, 11.994], [1.139, 9.95, 5.632], [9.855, 10.097, 14.727], [4.541, 8.195, 10.782], [8.544, 0.18, 8.943], [5.803, 9.532, 7.151], [6.145, 2.661, 7.689], [0.892, 7.412, 6.37], [7.179, 6.339, 8.377], [9.569, 4.916, 10.439], [1.168, 3.955, 9.089], [9.496, 1.15, 11.538], [2.012, 0.276, 8.607], [4.918, 3.121, 5.374], [2.204, 0.923, 10.076], [10.025, 1.533, 5.53], [9.615, 2.69, 11.076], [9.158, 7.693, 12.202], [4.073, 7.604, 12.188], [3.613, 2.255, 5.885], [6.054, 7.759, 10.366], [6.099, 2.12, 13.728], [1.741, 9.894, 21.734], [8.747, 8.222, 22.864], [0.008, 5.786, 21.256], [-0.021, 1.822, 16.727], [8.738, 2.914, 20.621], [8.912, 3.076, 16.621], [8.757, 4.796, 21.762], [3.195, 5.238, 17.969], [5.277, 7.774, 19.002], [6.998, 6.977, 22.992], [8.625, 2.574, 14.629], [7.002, 1.406, 20.487], [5.245, 1.83, 22.439], [1.841, 1.744, 18.704], [6.603, 0.38, 16.581], [6.808, 3.722, 16.508], [1.999, 7.082, 17.444], [3.611, 9.245, 19.228], [3.488, 0.495, 22.271], [6.989, 0.494, 22.283], [5.245, 8.231, 22.858], [1.534, 9.772, 17.568], [3.502, 4.002, 19.823], [3.93, 10.414, 16.524], [8.826, 9.977, 17.906], [3.5, 9.417, 23.574], [1.353, 4.192, 13.376], [8.748, 1.826, 22.455], [0.038, 0.631, 18.328], [1.78, 8.458, 15.775], [3.445, 0.577, 18.422], [3.508, 5.789, 21.255], [3.419, 6.693, 19.456], [1.747, 1.83, 22.437], [10.108, 4.508, 15.785], [1.736, 7.323, 21.058], [7.112, 5.63, 17.35], [3.512, 1.446, 20.502], [1.772, 9.658, 13.977], [6.877, 9.24, 19.408], [1.714, 2.822, 20.568], [5.258, 4.803, 21.752], [8.617, 2.011, 18.564], [-0.013, 0.492, 22.282], [5.238, 7.322, 21.052], [3.497, 6.975, 22.995], [8.869, 4.686, 17.921], [-0.007, 9.412, 23.583], [7.077, 6.62, 19.338], [7.12, 0.574, 18.53], [6.987, 9.415, 23.583], [3.77, 4.331, 16.366], [1.757, 4.8, 21.753], [-0.002, 6.971, 23.001], [6.965, 3.891, 20.153], [7.013, 5.787, 21.254], [0.003, 3.862, 20.251], [3.599, 2.17, 14.936], [0.068, 6.605, 19.284], [5.247, 9.895, 21.722], [5.101, 3.378, 15.193], [8.713, 7.238, 17.464], [-0.032, 5.916, 17.247], [8.75, 8.241, 19.19], [5.268, 2.796, 20.58], [1.744, 8.226, 22.863], [3.056, 7.338, 14.873], [0.046, 9.209, 19.572], [-0.045, 1.356, 20.401], [8.75, 7.319, 21.056], [8.741, 9.89, 21.737], [1.736, 8.179, 19.162], [1.998, 6.355, 12.913], [10.112, 9.05, 12.292], [4.362, 9.85, 10.871], [9.691, 4.697, 13.661], [4.997, 4.719, 13.777], [5.173, 6.033, 17.86], [5.31, 3.73, 11.782], [7.089, 6.438, 15.586], [1.617, 2.855, 11.708], [5.217, 1.577, 18.667], [5.36, 7.02, 14.11], [7.809, 3.668, 12.478], [8.329, 8.628, 15.498], [0.139, 7.398, 15.664], [3.933, 0.364, 13.811], [5.576, 9.412, 14.667], [1.723, 3.285, 15.586]]}, "run_times": ["melt and quench of 2 cells with the learned potential PET-MAD, 64 runs (161 atoms): 1,942 to 5,912 s each on 4 vCPUs (AMD EPYC, Intel Xeon).", "r²SCAN relaxation, 128 runs (161 atoms): 113 to 760 s each on 16 vCPUs (AMD EPYC, Intel Xeon).", "HSE06 single point, 4 runs (161 atoms): 579 to 783 s each on 16 vCPUs (AMD EPYC, Intel Xeon)."]}